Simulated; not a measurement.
{"formula": "LaMg2Zn", "space_group": "Cmcm", "property": "Bader charges", "method": {"name": "r²SCAN, with Bader's analysis of the density", "program": "our DFT code", "known_error": "In our tests on over 100 crystals, our DFT code's and VASP's mean charges of an element differed by 0.01 e in the median, and by about 0.3 e at most, in perchlorates, where our DFT code's match a calculation with all the electrons."}, "notes": ["A Bader charge is not an oxidation state: in a salt it's usually smaller, and in an alloy it also counts how the atoms share the space.", "Our own script averages the atoms' charges, and gives any maximum of the density on a bond between two like atoms of a non-metal or metalloid to those atoms.", "Electrons between the atoms, as in an electride, count as an atom's unless the density has a maximum there."], "caution": "The crystal's structure or ground state is in some doubt; see the notes after the results.", "structure": {"cell": {"a": 4.66, "b": 10.826, "c": 7.846}, "sites": [["La", "4c", 0, 0.0638, 0.25], ["Mg", "8f", 0, 0.3533, 0.0558], ["Zn", "4c", 0, 0.7745, 0.25]], "relaxed_in": "r²SCAN", "starting_structure": "a calculated one from the Alexandria database"}, "values": {"mean_charges_e": {"La": 1.06, "Mg": 0.84, "Zn": -2.75}, "mean_basin_volumes_Å3": {"La": 28.6, "Mg": 14.3, "Zn": 41.8}}, "ground_state": {"method": "r²SCAN", "program": "our DFT code", "energy_above_hull_meV_per_atom": 37, "magnetic_order": "none"}, "notes_on_the_results": {"notes": ["The remaining notes are on the crystal's structure and ground state.", "Another structure of this formula, one from Alexandria in space group F-43m, lies 5 meV per atom below the crystal."]}, "run_times": {"this_property": ["Our DFT code, r²SCAN single point with Bader charges (8 atoms, 480 k-points): 35 s on 4 vCPUs (Intel Xeon)."]}}